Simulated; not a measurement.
{"formula": "Rb2Pb3Br8", "space_group": "C2/m", "property": "refractive index and optical absorption", "method": {"name": "r²SCAN with spin–orbit coupling, by independent particles, with the shift that would give HSE06's gap without the coupling, and without excitons, local fields or phonons", "program": "dft", "known_error": "In our tests it missed 15 measured gaps of compounds of Tl, Pb or Bi by 0.4 eV on average, mostly too low, and eight refractive indices were 4% too high."}, "notes": ["Each transition is smeared by 0.1 eV, which limits how well an onset is placed.", "In our tests on five halides of Tl or Pb, HSE06's gap with the coupling was 0.4 to 1.0 eV narrower than the measured one.", "The remaining notes are on the crystal's structure and ground state.", "Without spin–orbit coupling, the gap in r²SCAN+rVV10 of a halide of Tl or Pb is typically about 10% too narrow.", "With spin–orbit coupling a gap in r²SCAN+rVV10 is usually too narrow, so it needn't be nearer the real one than the gap without."], "structure": {"cell": {"a": 16.451, "b": 8.817, "c": 7.657, "beta": 108.3}, "sites": [["Rb", "4i", 0.2642, 0, 0.8314], ["Pb", "2a", 0, 0, 0], ["Pb", "4h", 0, 0.259, 0.5], ["Br", "4i", 0.1108, 0, 0.403], ["Br", "4i", 0.3827, 0, 0.542], ["Br", "8j", 0.1095, 0.236, 0.898]], "relaxed_in": "r²SCAN+rVV10", "starting_structure": "a calculated one from the Open Quantum Materials Database"}, "values": {"refractive_index_at_long_wavelengths": 1.95, "electronic_permittivity": 3.81, "refractive_index_at_589_nm": 2.05, "refractive_index_at_589_nm_by_polarisation": {"at 7° from a": 2.03, "nearly perpendicular to the ab plane": 2.05, "along b": 2.06}, "birefringence_at_long_wavelengths": 0.024, "birefringence_at_589_nm": 0.033, "abbe_number": 13, "onset_of_direct_absorption_at_1_per_μm_eV": 3.52, "onset_above_band_gap_eV": 0.16, "onset_of_direct_absorption_at_10_per_μm_eV": 3.76, "direct_absorption_at_589_nm_per_μm": 0, "efficiency_of_an_ideal_solar_cell_0.5_μm_thick_by_direct_absorption_percent": 1.2}, "ground_state": {"method": "r²SCAN+rVV10", "program": "dft", "energy_above_hull_meV_per_atom": 57, "magnetic_order": "none"}, "notes_on_the_results": {"notes": ["Every transition is moved up by 0.44 eV, which without the coupling would make the least direct gap 3.96 eV, as in HSE06. The coupling narrows r²SCAN's least direct gap by 0.53 eV, to 3.00 eV, which the shift makes 3.43 eV. It narrows r²SCAN's band gap by 0.51 eV, and the same change turns the 3.87 eV in HSE06 into 3.36 eV.", "The polarisations' onsets lie close together: their spread, from where one reaches 1 per μm to where all do, is 0.05 eV.", "Up to 10 eV, the mean ε₂, smoothed by 0.1 eV, has peaks of 3.5 at 4.4 eV, 5.0 at 5.3 eV and 5.1 at 6.4 eV.", "Without the coupling, by the same functional and shift, absorption would reach 1 per μm at 4.18 eV, which is 0.31 eV above its band gap of 3.87 eV; the spread between polarisations would be 0.33 eV; the index at 589 nm would be 1.98; the Abbe number would be 17.9; a film's efficiency would be 0.0%."]}, "run_times": {"this_property": ["r²SCAN single point, 2 runs (13 atoms): 10 s (24 k-points) and 20 s (80 k-points) on 4 vCPUs (Intel Xeon).", "r²SCAN single point with band energies, 2 runs (13 atoms, 24 k-points): 4 s (bands at 26 k-points) and 13 s (bands at 64 k-points) on 16 vCPUs.", "r²SCAN single point with band energies (13 atoms, 24 k-points, bands at 15 k-points): 16 s on 4 vCPUs (Intel Xeon).", "HSE06 single point with band energies (13 atoms, 12 k-points, bands at 6 k-points): 23 s on 16 vCPUs (Intel Xeon).", "r²SCAN+SOC single point with band energies (13 atoms, 24 k-points, with a search for the band edges over many further k-points): 42 s on 16 vCPUs (Intel Xeon).", "r²SCAN+SOC single point with independent-particle optics (13 atoms, 60 k-points, 480-point k-mesh for the optics, 292 bands): 11 min on 16 vCPUs (Intel Xeon).", "r²SCAN single point with independent-particle optics (13 atoms, 60 k-points, 480-point k-mesh for the optics, 146 bands): 41 s on 16 vCPUs (Intel Xeon).", "r²SCAN single point with independent-particle optics (13 atoms, 48 k-points, 24-point k-mesh for the optics, 146 bands, k·p interpolation between the k-points): 2.0 min on 4 vCPUs (Intel Xeon).", "Together these used 3.6 vCPU-hours."]}}